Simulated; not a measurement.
{"formula": "C17H17NO", "space_group": "P2_1", "property": "band gap", "method": {"name": "HSE06, without phonons or spin–orbit coupling, but for the values that name the coupling", "program": "dft", "known_error": ""}, "notes": ["Coordinates of k are in the reciprocal axes of the conventional cell."], "structure": {"cell": {"a": 7.26, "b": 4.755, "c": 18.765, "beta": 90.58}, "sites": [["C", "2a", -0.0091, 0, 0.1811], ["C", "2a", 0.0203, 0.1675, 0.9173], ["C", "2a", 0.0484, 0.2328, 0.3589], ["C", "2a", 0.103, 0.6377, 0.7567], ["C", "2a", 0.1019, 0.3005, 0.8585], ["C", "2a", 0.1195, 0.1026, 0.4245], ["C", "2a", 0.1552, 0.7367, 0.0632], ["C", "2a", 0.173, 0.0775, 0.1615], ["C", "2a", 0.2183, 0.2506, 0.4727], ["C", "2a", 0.2547, 0.9451, 0.1011], ["C", "2a", 0.2745, 0.2865, 0.1984], ["C", "2a", 0.2901, 0.1362, 0.538], ["C", "2a", 0.3972, 0.2831, 0.5835], ["C", "2a", 0.4332, 0.0272, 0.0801], ["C", "2a", 0.4471, 0.3626, 0.1762], ["C", "2a", 0.4736, 0.173, 0.6516], ["C", "2a", 0.4727, 0.7329, 0.8833], ["H", "2a", -0.0186, 0.8415, 0.3226], ["H", "2a", 0.0908, 0.8665, 0.7593], ["H", "2a", 0.0955, 0.0094, 0.9472], ["H", "2a", 0.0906, 0.8809, 0.4324], ["H", "2a", 0.2199, 0.6307, 0.0187], ["H", "2a", 0.2499, 0.586, 0.7593], ["H", "2a", 0.2422, 0.2475, 0.8444], ["H", "2a", 0.2143, 0.3931, 0.2437], ["H", "2a", 0.2468, 0.4709, 0.4616], ["H", "2a", 0.2534, 0.92, 0.5508], ["H", "2a", 0.3356, 0.7939, 0.8997], ["H", "2a", 0.3755, 0.6632, 0.3494], ["H", "2a", 0.4333, 0.4982, 0.5695], ["H", "2a", 0.421, -0.0372, 0.6634], ["H", "2a", 0.4396, 0.3137, 0.6958], ["H", "2a", 0.4944, 0.9236, 0.0344], ["H", "2a", 0.479, 1.0269, 0.7956], ["O", "2a", 0.0578, 0.4902, 0.3474], ["N", "2a", -0.0277, 0.0513, 0.3117]], "relaxed_in": "r²SCAN+rVV10", "starting_structure": "a measured one from the Crystallography Open Database"}, "values": {"band_gap_eV": 3.69, "gap_type": "direct", "valence_top_at": "Γ", "conduction_bottom_at": "Γ", "least_direct_gap_eV": 3.69, "band_gap_with_spin_orbit_eV": 3.69}, "ground_state": {"method": "r²SCAN+rVV10", "program": "dft", "energy_above_hull_meV_per_atom": 154, "band_gap_eV": 3.01, "magnetic_order": "none"}, "notes_on_the_results": {"notes": ["The conduction bands are as low at the zone-boundary point k = (0.5, 0, 0), to within 0.01 eV.", "Spin–orbit coupling doesn't change the gap in r²SCAN on this structure, and so is taken not to change HSE06's.", "The remaining notes are on the crystal's structure and ground state.", "Its volume ends 7% smaller than in the measured structure from which it began. The calculation leaves out thermal and zero-point expansion."]}, "run_times": {"this_property": ["HSE06 single point with band energies (72 atoms, 12 k-points, bands at 7 k-points): 84 s on 32 vCPUs (Intel Xeon).", "r²SCAN single point, 2 runs (72 atoms): 9 s (16 k-points) and 57 s (70 k-points) on 16 vCPUs.", "r²SCAN single point with band energies, 2 runs (72 atoms, 16 k-points): 18 s (bands at 45 k-points) and 23 s (bands at 16 k-points) on 16 vCPUs.", "r²SCAN+SOC single point with band energies (72 atoms, 16 k-points, with a search for the band edges over many further k-points): 3.4 min on 16 vCPUs (Intel Xeon).", "Together these used 2.1 vCPU-hours.", "Of these, the runs added for a study of the band edges with spin–orbit coupling (methods run: r²SCAN, r²SCAN+SOC) used 83 vCPU-minutes.", "A calculation may also rest on runs that weren't added for it."]}}